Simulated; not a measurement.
{"formula": "Re3Tc", "space_group": "P6_3/mmc", "property": "plasma frequency and Fermi velocity", "method": {"name": "r²SCAN", "program": "The DFT code and BoltzTraP2 26.3.1", "known_error": "In our tests on 28 metals, its plasma frequencies missed the measured ones by 13% in the median and were mostly too high, most of all in the magnets Fe and FeSn, at 1.7 and 2.6 times the measured."}, "notes": ["BoltzTraP2 interpolated the bands from 12578 irreducible k-points. The sums over the Fermi surface are at 300 K, without spin–orbit coupling. The plasma frequency is Drude's, unscreened. All electrons are taken to have one mean free path λ, which isn't calculated. Correlations that make electrons heavier are left out."], "structure": {"cell": {"a": 5.505, "c": 4.445}, "sites": [["Re", "6h", 0.8337, 0.6674, 0.25], ["Tc", "2c", "1/3", "2/3", 0.25]], "relaxed_in": "r²SCAN", "starting_structure": "a calculated one from the Materials Project"}, "values": {"plasma_frequency_eV": 7.23, "rms_fermi_velocity_1e5_m_per_s": 6.16, "resistivity_times_mean_free_path_1e-16_ohm_m2": 6.17, "lowest_plasma_frequency_eV": 6.86, "highest_plasma_frequency_eV": 7.91, "resistivity_times_mean_free_path_along_best_axis_1e-16_ohm_m2": 5.23, "resistivity_times_mean_free_path_along_worst_axis_1e-16_ohm_m2": 6.79}, "ground_state": {"method": "r²SCAN", "program": "dft", "energy_above_hull_meV_per_atom": 5, "magnetic_order": "none"}, "notes_on_the_results": {"notes": ["The plasma frequency is 6.86 eV in the ab plane and 7.91 along c, with a root mean square of 7.23. On their own k-mesh, these sums have 0.77 states per eV and atom at the Fermi level.", "The resistivity times λ is 6.79 × 10⁻¹⁶ Ω m² in the ab plane and 5.23 along c, with a harmonic mean of 6.17."]}, "run_times": {"this_property": ["r²SCAN single point with band energies, 2 runs (8 atoms, 441 k-points): 15 s (bands at 72 k-points) and 17 s (bands at 152 k-points) on 4 vCPUs (Intel Xeon).", "r²SCAN single point with band energies, 25 runs (8 atoms, 441 k-points): from 8 s (bands at 363 k-points) to 47 s (bands at 1,258 k-points) on 16 vCPUs, summing to 7.9 min.", "BoltzTraP2, band interpolation and Boltzmann transport, 5 runs (8 atoms, 12 bands): from 16 s (72 irreducible k-points) to 71 s (2,268 irreducible k-points) on 4 vCPUs (AMD EPYC), summing to 2.6 min.", "BoltzTraP2, band interpolation and Boltzmann transport, 2 runs (8 atoms, 12 bands): 4.1 min (6,240 irreducible k-points) and 17 min (12,578 irreducible k-points) on 32 vCPUs.", "Together these used 13 vCPU-hours."]}}